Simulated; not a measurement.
{"formula": "Co2MnGe", "space_group": "Fm-3m", "property": "relaxed structure and ground state", "method": {"name": "PBE", "program": "dft", "in_general": "The crystal is relaxed with density functional theory in a plane-wave PAW code, using PBE, a GGA functional, with spin. DFT starts from a learned potential's guess (PET-MAD or PET-OMat) where that lies near the starting structure, and from the starting structure too where the guess goes far. A few collinear magnetic orders are tried wherever a moment survives, and the relaxation keeps the starting symmetry unless such an order lowers it. All this is at 0 K, for perfectly ordered crystals, without zero-point energy, spin–orbit coupling, a Hubbard U or long-range dispersion forces."}, "structure": {"cell": {"a": 5.732}, "sites": [["Co", "8c", 0.25, 0.25, 0.25], ["Mn", "4a", 0, 0, 0], ["Ge", "4b", 0.5, 0.5, 0.5]], "relaxed_in": "PBE", "starting_structure": "a calculated one from the Materials Project", "before_relaxation": {"space_group": "Fm-3m", "cell": {"a": 5.686}, "sites": [["Co", "8c", 0.25, 0.25, 0.25], ["Mn", "4a", 0, 0, 0], ["Ge", "4b", 0.5, 0.5, 0.5]]}}, "values": {"volume_Å3_per_atom": 11.77, "density_g_per_cm3": 8.66, "formation_energy_eV_per_atom": -0.232, "band_gap_eV": 0.0, "magnetic_order": "ferromagnetic", "net_spin_moment_μB_per_formula_unit": 5.0, "largest_atomic_spin_moment_μB": 2.97}, "notes_on_the_results": {"notes": ["Relaxed Co₂MnGe: space group Fm-3m, 4 atoms in the primitive cell, 11.77 Å³ per atom, 8.66 g/cm³", "Neighbours: Co has 4 Mn at 2.48 Å, 4 Ge at 2.48 Å and 6 Co at 2.87 Å. Mn has 8 Co at 2.48 Å and 6 Ge at 2.87 Å. Ge has 8 Co at 2.48 Å and 6 Mn at 2.87 Å.", "Formation energy: −0.232 eV per atom, from ferromagnetic hcp Co (space group P6_3/mmc), α-Mn (space group I-43m, taken as ferrimagnetic, unlike the real metal) and Ge (space group Fd-3m).", "Magnetism: ferromagnetic, with a net moment of 5.00 μB per formula unit (μ₀M = 1.238 T). The moments within atomic spheres, whose radii are about 0.4 of each atom's shortest bond and so grow with it, are Co 1.03, Mn 2.97, Ge −0.03 μB.", "This is the lowest state found from nine collinear starts. On the structure relaxed from parallel spins, rougher runs with fewer k-points give the states these energies in meV per Co or Mn atom, by the share of Mn–Mn pairs that are opposed: parallel, 0; half at 4.05 Å and 2/3 at 5.73 Å, +109; half at 4.05 Å and all at 5.73 Å, +134; 2/3 at 4.05 Å and none at 5.73 Å, +135. With each relaxed and with the full k-points, the best other state of this shape lies 134 meV per Co or Mn atom higher. One opposed order ends in a cell of another shape, which differs from this one by a strain of up to 14%, and lies 97 meV per Co or Mn atom above this state. That isn't a coupling of the spins, and isn't counted as one. An order that turns over less often, as with two layers up and two down, or unevenly, as with one spin in four, lies closer to parallel spins, at +109 meV per Co or Mn atom in the rougher runs, but isn't counted as the best other state. The list leaves out further states, from +155 up.", "Band gap (PBE): none, so it is a metal. The density of states at the Fermi level, averaged over about 0.1 eV, is 0.33 per eV per atom. Its spin polarisation is 99%, in favour of the majority spin. It is a half-metal: the minority spin has a gap of 0.59 eV, with the Fermi level 0.07 eV above the gap's lower edge."]}, "run_times": {"this_calculation": ["PBE single point, 11 runs: from 3 s (4 atoms, 864 k-points, spin-polarised, light settings) to 52 s (16 atoms, 216 k-points, spin-polarised, light settings) on 4 vCPUs, summing to 4.1 min.", "PBE relaxation, 5 runs (spin-polarised): from 24 s (4 atoms, 9×9×9 k-mesh, 5 steps) to 2.0 min (8 atoms, 392 k-points, 11 steps) on 4 vCPUs (Intel Xeon), summing to 5.3 min.", "PBE relaxation, 2 runs (8 atoms, spin-polarised): 5 s (500 k-points, 6 steps) and 7 s (392 k-points, 8 steps) on 16 vCPUs (AMD EPYC).", "PBE single point, 3 runs (spin-polarised, light settings): from 5 s (8 atoms, 432 k-points) to 82 s (4 atoms, 9×9×9 k-mesh) on 4 vCPUs, summing to 2.5 min.", "PBE single point with band energies, 2 runs (4 atoms, 16×16×16 k-mesh, spin-polarised): 6 s (bands at 145 k-points) and 22 s (bands at 5 k-points) on 4 vCPUs.", "Together these used 52 vCPU-minutes."]}}